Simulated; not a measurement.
{"formula": "YCr6S8", "space_group": "R-3", "property": "altermagnetism and spin splitting", "method": {"name": "r²SCAN", "program": "dft", "known_error": "Its classing of a given order agreed with a second analysis for all 137 antiferromagnets in our tests, so it is as sure as the calculated order and structure."}, "notes": ["These values belong to the calculated collinear order, which may well not be the real one, and another order would have others.", "The remaining notes are on the crystal's structure and ground state.", "r²SCAN can give a metal moments that are too large, or that the real one lacks, and can choose the wrong order.", "r²SCAN's large moments on Cr made several metals' volumes over 5% too large in our tests.", "r²SCAN puts the magnetic metals Cr, Fe and Co too low in energy beside many of their compounds, so this crystal's energy above the hull may be too high."], "caution": "The crystal's structure or ground state is in some doubt; see the notes after the results.", "structure": {"cell": {"a": 9.122, "c": 11.152}, "sites": [["Y", "3a", 0, 0, 0], ["Cr", "18f", 0.0236, 0.1942, 0.3919], ["S", "6c", 0, 0, 0.2446], ["S", "18f", 0.0102, 0.3912, 0.2512]], "relaxed_in": "r²SCAN", "starting_structure": "a guess, made by putting other elements into another crystal's structure, and relaxing or resizing it with learned potentials"}, "values": {"is_altermagnet": false, "largest_spin_moment_within_a_sphere_μB": 2.85}, "ground_state": {"method": "r²SCAN", "program": "dft", "energy_above_hull_meV_per_atom": 79, "magnetic_order": "antiferromagnetic"}, "notes_on_the_results": {"notes": ["In the calculated order, spins are opposed in 7/9 of the Cr–Cr pairs at 2.90 Å and in 2/3 at 2.93 Å. The real crystal's pattern can be another.", "It isn't an altermagnet, since a translation takes one spin's atoms to the other's, which makes the two spins' bands the same at every k-point. None of the orders that were searched is one.", "The remaining notes are on the crystal's structure and ground state.", "A non-collinear magnetic order, of which none was calculated, is likely to be lower.", "In its magnetic order, a distortion strains the crystal by up to 1.3% and shifts atoms by up to 0.07 Å, which is averaged out in the structure that is given.", "The ground state's bands, in r²SCAN, touch or overlap only slightly, and that functional can close a real gap."]}}